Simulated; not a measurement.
{"formula": "SrNi2Ge", "space_group": "P6_3/mmc", "property": "optical response and colour of a metal", "method": {"name": "r²SCAN", "program": "dft", "known_error": "In our tests on 21 metals, its reflectance near 633 nm missed the measured one by 4 percentage points in the median, but by 19 to 28 in copper, TiN and AuAl₂, and in an earlier test by 38 in VN."}, "notes": ["The spectrum is that of independent particles, without local fields or spin–orbit coupling. The free electrons' damping isn't calculated, but taken as 0.1 eV. The transitions between bands are smeared by 0.1 eV, and their lifetimes, which would smooth peaks and dips, are left out.", "A reflectance is a flat surface's at normal incidence, and the colour is that of its mirror reflection in daylight. They and ε are means over polarisations. The film is free-standing and has that mean ε, and the sunlight is AM1.5G. The sphere is far smaller than the wavelength, and a value for a range is a mean over photon energy. The dip is the lowest clear local minimum from 390 to 750 nm, and its place is only rough.", "The lowest plasmon is taken as the first energy at which ε₁ rises through zero with an ε₂ under 2, or under 5 if that zero is sharp. The strongest peak of energy loss can lie far higher. Over 8 eV ε₁ often grazes zero, so the plasmon can be many eV wide, and another zero could have counted. Its energy hasn't been tested against measurement."], "values": {"unscreened_plasma_energy_of_free_electrons_eV": 5.34, "least_unscreened_plasma_energy_over_polarisations_eV": 1.62, "polarisation_of_plasmon_and_onset": "across c", "lowest_plasmon_eV": 12.37, "interband_onset_eV": null, "reflectance_percent": {"450 nm": 47, "550 nm": 42, "633 nm": 49, "650 nm": 51}, "permittivity_at_633_nm": {"ε1": -1.1, "ε2": 9.6}, "dip_in_reflectance": {"wavelength_nm": 560, "reflectance_percent": 42}, "interband_ε2": {"0.5 eV": 3.6, "0.75 eV": 3.6, "1 eV": 5.3, "1.25 eV": 11, "1.5 eV": 14, "2 eV": 9.1, "3 eV": 6.1, "5 eV": 4.7}, "plasmonic_quality_−ε1/ε2_at_633_nm": 0.12, "colour_CIELAB": {"L*": 73, "a*": 1, "b*": -3, "C*": 3}, "sunlight_absorbed_by_an_opaque_piece_percent": 43, "daylight_through_a_10_nm_film_percent": 39, "width_of_hyperbolic_range_eV": 0.88, "absorption_of_a_small_sphere_in_water_um2_per_um3": {"400 to 700 nm": 28, "700 to 1350 nm": 6.8}, "mean_interband_ε2_from_800_to_2500_nm": 7.4}, "structure": {"cell": {"a": 4.092, "c": 10.502}, "sites": [["Sr", "2c", "1/3", "2/3", 0.25], ["Ni", "4f", "1/3", "2/3", 0.5329], ["Ge", "2a", 0, 0, 0]], "relaxed_in": "r²SCAN", "starting_structure": "a calculated one from the Materials Project"}, "ground_state": {"method": "r²SCAN", "program": "dft", "energy_above_hull_meV_per_atom": 2, "magnetic_order": "none"}, "notes_on_the_results": {"notes": ["The free electrons' plasma energy is 5.34 eV (6.4 across c and 1.6 along c). The plasmon is given for light polarised across c, where the crystal conducts best. That polarisation's ε₁ first rises through zero at 3.79 eV, but with an ε₂ of 4.3 that is too damped to count as a plasmon. With such a loss a zero counts only if its width is under a fifth of its energy, and this one's is 1.19 eV. The lowest zero that is sharp, or has little loss, is the plasmon at 12.37 eV.", "Up to 8 eV, the mean ε₂ of the transitions between bands has local peaks of 14 at 1.4 eV, 12 at 2.4 eV, 5.2 at 6.4 eV and 6.2 at 7.6 eV. For light polarised across c, the ε₂ of the transitions between bands is already over 1 at 0.3 eV, the lowest energy that is looked at, so no onset is given. A clear window, in which it stays under 1 just above the plasmon, is looked for only where the plasmon lies under 5 eV.", "At 633 nm, by axis, ε is −4.0 + 7.6i across c and 4.6 + 13i along c. Depending on the polarisation, it reflects 52% across c and 43% along c, a contrast of 9 points.", "Between 0.5 and 5 eV, a small sphere of it in water absorbs with its most prominent peak at 3.64 eV, where its cross-section for each volume is 53 μm² per μm³ and ε is −1.0 + 4.7i for the polarisation that absorbs most. The sphere's plasmon needs ε₁ near −3.5 and a small ε₂.", "From 0.46 eV to 1.34 eV the crystal is hyperbolic: ε₁ is negative for one polarisation and positive for another, and in both larger in size than ε₂. The loss matters least at 0.64 eV, where ε is −89 + 20i across c and 10 + 2.0i along c. Its lower end is set by the positive ε₁, where ε is 3.9 + 3.9i along c. Its upper end is set by the positive ε₁, where ε is 21 + 22i along c."]}, "run_times": {"this_property": ["r²SCAN single point with independent-particle optics (8 atoms, 484 k-points, 75 empty bands): 56 min on 4 vCPUs (AMD EPYC)."]}}